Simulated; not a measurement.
{"formula": "Bi2Cu2O2TeSe", "space_group": "P4mm", "property": "infrared spectrum", "method": {"name": "r²SCAN, from the harmonic vibrations at Γ and the Born charges", "program": "dft", "known_error": "In our tests of r²SCAN on 200 measured infrared and Raman lines of 41 crystals, half of the frequencies were within 1.6% and nine in ten within 7%, soft ones worst, but no intensity was compared with a measurement."}, "notes": ["By symmetry, the optical modes are 2B1, seen in Raman spectra alone; and 5A1 + 7E, seen in both Raman and infrared spectra.", "Only a few kinds of bond are examined in naming a mode's motion, so it may also stretch others.", "The lines are at their harmonic, transverse frequencies. Stability away from Γ wasn't calculated. Intensities are areas, averaged over directions and for a mole of the formula as it's written. A relative one has the largest as 100, and is null where symmetry forbids the line. Brackets give the direction of the field that is absorbed. Only the main shares of the kinetic energy are given.", "r²SCAN can greatly overstate the polar distortion of a salt of Pb or Bi, and the frequencies and the static permittivity may then be well off.", "The remaining notes are on the crystal's structure and ground state.", "r²SCAN puts Cu's and Ag's filled d levels too high, so such a compound's gap is typically 0.6 to 1.1 eV too narrow, and can close.", "With spin–orbit coupling a gap in r²SCAN is usually too narrow, so it needn't be nearer the real one than the gap without."], "caution": "Some of these results are doubtful; see the notes after them.", "structure": {"cell": {"a": 3.973, "c": 9.343}, "sites": [["Bi", "1a", 0, 0, 0], ["Bi", "1b", 0.5, 0.5, 0.2642], ["Cu", "2c", 0.5, 0, 0.6536], ["O", "2c", 0.5, 0, 0.1286], ["Te", "1a", 0, 0, 0.4628], ["Se", "1b", 0.5, 0.5, 0.8128]], "relaxed_in": "r²SCAN", "starting_structure": "a calculated one from the Open Quantum Materials Database"}, "values": {"infrared_active_lines": 12, "strongest_line_cm-1": null}, "ground_state": {"method": "r²SCAN", "program": "dft", "energy_above_hull_meV_per_atom": 24, "magnetic_order": "none"}, "notes_on_the_results": {"notes": ["In r²SCAN the gap is only 0.18 eV, under the 0.3 eV that we ask of an infrared spectrum. So the spectrum's numbers are only as calculated, and none but the number of lines counts as a value.", "The Born charges, as means over directions and each element's atoms, are 6.48 for Bi, 1.21 for Cu, −4.50 for O, −3.04 for Te and −3.33 for Se.", "Spin–orbit coupling closes the gap in r²SCAN, so these values, which leave it out, may be far off.", "The remaining notes are on the crystal's structure and ground state.", "Spin–orbit coupling takes the ground state's density of states at the Fermi level from 0.00 to 0.03 per eV per atom."]}, "run_times": {"this_property": ["r²SCAN DFPT Γ-point phonons, permittivity and Born charges with their ground state (8 atoms, 256 k-points, 2,527-point k-mesh for the density and further k-points of its own for the field's response): 78 s on 16 vCPUs (AMD EPYC).", "r²SCAN DFPT Γ-point phonons with their ground state (8 atoms, 1,024 k-points): 1.7 min on 16 vCPUs (AMD EPYC).", "Together these used 48 vCPU-minutes."]}}